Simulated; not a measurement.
{"property": "capture of carriers at a defect's level", "host": "crystalline InGaZnO₄, with Ga and Zn ordered in rows", "formula": "InGaZnO4", "space_group": "P2/m", "defect": "Ga on a site of Zn next to Zn on a site of Ga", "symbol": "Ga_Zn–Zn_Ga", "level": "(+1/0)", "method": "Every value is calculated by DFT, and not measured, in our plane-wave PAW DFT code. Each is under its method's name: the screened hybrid HSE06; DD-r²SCAN, which is r²SCAN with a share of 1/ε∞ = 0.247 of unscreened exact exchange; the middle-range hybrid HISS; or plain r²SCAN, whose gap is too narrow. The cell has 168 sites, on r²SCAN's lattice, with one mean-value k-point and smooth cutoffs centred on 510 eV (HSE06 and HISS) and 540 eV (DD-r²SCAN and r²SCAN). Each charge's start came from a search of many sites, shapes and spins in r²SCAN and HSE06, on an earlier build. HSE06 relaxed those starts. To find two states that a downhill path joins, one charge's structure is then given the other charge and relaxed. Each method relaxed both states at those spins, and followed each along the line through the minima, with closed shells kept unpolarised. Lower electronic states were searched for at both minima's structures, and not at the other points. The points take a looser SCF tolerance than the default, which moved a test's energy by under 0.2 meV. Where the carrier leaves its orbital on the defect, the difference of the two curves is extended as a straight line. Levels have Kumagai and Oba's correction (Phys. Rev. B 89, 195205), and count from that method's own band edges. The ions beyond the cell are added, as a second vibration that a point charge displaces, to the relaxation energies, Huang–Rhys factors, light, barriers and cross-sections. Cross-sections follow Alkauskas, Yan and Van de Walle (Phys. Rev. B 90, 075202), on each method's anharmonic curves. All take HSE06's electron–phonon coupling with the bands within 26 meV of the edge, uncorrected for the cell's charge, and a point charge's Sommerfeld factor at HSE06's harmonic mean mass. That analysis is by our own code. There is no spin–orbit coupling, dispersion term, vibrational entropy or narrowing of the gap by vibrations.", "lab_check": {"result": "This kind missed most of the marks that were set before it was compared with measurements. Only its levels passed. The figures are HSE06's, mostly for Si, Ge and GaN, and no gate oxide or silicon nitride was checked.", "levels": "Passed in HSE06 and DD-r²SCAN, and missed in the other two. 55 of 57 were found, and missed by 0.13 eV on average (10% of the gap), and by up to 0.67. DD-r²SCAN's missed by 0.13, HISS's by 0.18 and r²SCAN's by 0.28. Differences within a host missed by 0.14 eV, which is 90% of their mean size, though those over 0.2 eV had the right sign in 93% of pairs. The only three in oxides (Ga₂O₃ and ZnO) were all about 0.4 eV too shallow (34 to 71% of their depth). HSE06's gaps of GaN and AlN are 8% too narrow, and the other hybrids' 5 to 16% too wide. Oxides' gaps may be further off.", "relaxation_energies": "Missed. 20 were too large by 0.17 eV on average (53% of the measured mean), as an offset and not a factor, and the other hybrids' were larger still. In GaN about 0.07 eV of that comes from how the measured ones are defined. Changes within a host were good to 28%, and those over 0.1 eV had the right sign in 96% of pairs. Ten phonon energies were 37% too low, largely as they leave out the ions beyond the cell.", "light": "Missed. All 16 energies were too low, by 0.45 eV on average (17%; DD-r²SCAN's missed by 12% and HISS's by 11%) and by up to 1.3 in ZnO, though changes over 0.2 eV within a host all had the right sign. Ten widths in GaN were within 11% on average, but their order was unreliable.", "cross_sections": "Missed badly. 30 of 44 got a value. The 16 that release under three times their relaxation energy were off by a median factor of 10, and by up to 10⁵. The other 14 were off by a median factor of about 6,000, and by up to 10¹⁰ or more, nearly all too low, as were all 7 at attractive centres.", "barriers": "Missed. The cross-sections' own had a value for only 11, which missed by 0.02 eV on average, or as much as their size. Of the 16 classical barriers on the curves, 8 were under 0.1 eV, and the rest were 0.12 to 2.3 eV. So a high barrier or a small cross-section here doesn't show that the real capture is slow."}, "known_error": "A random sample, of 69 levels of 25 defects, was repeated in HSE06 in a cell about twice as large, at one k-point. In gaps over 2 eV the levels moved by 0.3% of the gap on average, the relaxation energies by 1.5% of their mean and the barriers by 5% of theirs. In narrower gaps those were 1.3%, 7% and 27%, the last mostly in a few cases. Cross-sections typically moved under twofold, but at worst by over 10⁵ (in Ge). By the later, fuller set of those repeats, about one in nine distances between the minima, and one in seven Huang–Rhys factors, moved by 10% or more. Searching 26 crossings in all coordinates changed their barriers by about 20% of their mean, and lowered 5 by over 0.1 eV. In a small cell, VASP's HSE06 repeated 172 sums of the two relaxation energies to 0.3% of their mean in the wider gaps, and to 0.5% in the narrower. In one more it ended in another electronic state, and was 55% higher. A barrier that rests on an extended curve is rough. Searching 61 defects again, with three times the random moves, found a lower state at 7 of their 183 stable charges (4%).", "definitions": "Q is the mass-weighted distance along the straight line from the higher charge's minimum (x = 0) to the lower's (x = 1). A charge's relaxation energy is its energy at the other's structure above its own minimum. Its phonon energy is from the cell's curvature along Q about that minimum, and its Huang–Rhys factor counts the phonons in its relaxation. A barrier on the curves is the least classical energy at which the two states meet, with the carrier at its band's edge. Tunnelling or a crossing off the line can make a real activation energy far lower, and a repulsive centre's field adds to it. Marcus's is (released − λ)²/4λ, for the mean relaxation energy λ, where the two are within twofold. A capture is inverted if it releases more than the final charge's relaxation energy. Light's energies are vertical ones, between the level and that band's edge. They're given where they lie in the gap and both charges keep the carrier on the defect, and don't show that it glows. A width is at half height, for a Gaussian. It takes one vibration along the line for all those in the cell, and so is narrower than they would give wherever soft and stiff ones both take part. A cross-section is for direct capture by many phonons alone, into one final structure, and is the coefficient over √(3kT/m), with the density-of-states mass. It leaves out capture through excited or hydrogen-like states, other vibrations, Auger capture and light, so a real one can be far larger. The carrier is taken to be in its band, though many oxides trap holes by themselves. A host's atom between the sites, with an empty site beside it, has sometimes just swung aside by about 1 Å, with its bonds whole. A small v is a vacancy.", "notes_with_values_in_HSE06_unless_they_name_another_method": ["Some of these results are doubtful; see the notes after them."], "band_gap_eV": {"HSE06": 3.02, "DD-r²SCAN": 4.08, "HISS": 4.04, "r²SCAN": 1.79}, "level_above_valence_band_eV": {"HSE06": 0.28, "DD-r²SCAN": 0.91, "HISS": 0.78, "r²SCAN": -0.07}, "distance_between_the_minima_u½Å": {"HSE06": 2.67, "DD-r²SCAN": 3.06, "HISS": 3.12, "r²SCAN": 1.01}, "longest_move_of_an_atom_Å": {"HSE06": 0.15, "DD-r²SCAN": 0.17, "HISS": 0.17, "r²SCAN": 0.07}, "part_of_each_relaxation_energy_from_ions_beyond_the_cell_eV": 0.26, "states": [{"charge": 1, "net_spin_μB": 1, "structure_in_HSE06": "One Zn lies on a 5-fold site of Ga, with 5 O at 1.93 to 2.50 Å. One Ga lies on a 5-fold site of Zn, with 5 O at 1.86 to 2.32 Å. Those two atoms are 3.31 Å apart.", "relaxation_is_a_rough_one_from_an_extended_curve_in": "HSE06 and r²SCAN", "relaxation_energy_eV": {"HSE06": 0.62, "DD-r²SCAN": 0.84, "HISS": 1.01, "r²SCAN": 0.35}, "phonon_energy_meV": {"HSE06": 24, "DD-r²SCAN": 26, "HISS": 28, "r²SCAN": 28}, "Huang_Rhys_factor": {"HSE06": 19.0, "DD-r²SCAN": 26.0, "HISS": 31.0, "r²SCAN": 7.0}}, {"charge": 0, "net_spin_μB": 0, "structure_in_HSE06": "One Zn lies on a 5-fold site of Ga, with 5 O at 1.98 to 2.26 Å. One Ga lies on a 5-fold site of Zn, with 5 O at 1.85 to 2.32 Å. Those two atoms are 3.35 Å apart.", "relaxation_energy_eV": {"HSE06": 1.04, "DD-r²SCAN": 1.23, "HISS": 1.32, "r²SCAN": 0.41}, "phonon_energy_meV": {"HSE06": 31, "DD-r²SCAN": 31, "HISS": 32, "r²SCAN": 34}, "Huang_Rhys_factor": {"HSE06": 28.0, "DD-r²SCAN": 35.0, "HISS": 37.0, "r²SCAN": 7.9}}], "electron_capture": {"reaction": "Ga_Zn–Zn_Ga(+1) + e⁻ → Ga_Zn–Zn_Ga(0)", "centre": "attractive", "energy_released_eV": {"HSE06": 2.73, "DD-r²SCAN": 3.18, "HISS": 3.26, "r²SCAN": 1.87}, "Marcus's_barrier_eV": {"HSE06": 1.09, "DD-r²SCAN": 1.1, "HISS": 0.94, "r²SCAN": 1.46}, "emitted_light_eV": {"HSE06": 1.7, "DD-r²SCAN": 1.94, "HISS": 1.94, "r²SCAN": 1.46}, "its_width_at_0_K_eV": {"HSE06": 0.5, "DD-r²SCAN": 0.51, "HISS": 0.53, "r²SCAN": 0.37}, "absorbed_light_that_frees_the_carrier_eV": {"DD-r²SCAN": 4.02}, "doubts_on_the_cross_section": "An attractive centre often captures much faster through its hydrogen-like states.", "direct_multiphonon_cross_section_at_300_K_cm²": {"HSE06": 1.2e-22, "DD-r²SCAN": 1.9e-24, "HISS": 3.3e-24, "r²SCAN": "under 1e-24"}, "its_range_among_the_hybrids_in_decades": 1.8, "in_HSE06": {"coupling_eV_per_u½Å": 0.0043, "coupling_taken_at": "Ga_Zn–Zn_Ga(+1)", "Sommerfeld_factor_at_300_K": 6.9, "coefficient_at_300_K_cm³_per_s": 2.8e-15, "cross_section_cm²": {"150 K": 2.3e-24, "450 K": 2.5e-21}, "its_activation_energy_near_300_K_eV": 0.19}}, "hole_capture": {"reaction": "Ga_Zn–Zn_Ga(0) + h⁺ → Ga_Zn–Zn_Ga(+1)", "centre": "neutral", "energy_released_eV": {"HSE06": 0.28, "DD-r²SCAN": 0.91, "HISS": 0.78, "r²SCAN": -0.07}, "barrier_rests_on_an_extended_curve_in": "HSE06, DD-r²SCAN, HISS and r²SCAN", "barrier_on_the_curves_eV": {"HSE06": 0.06, "DD-r²SCAN": 0.0, "HISS": 0.03}, "Marcus's_barrier_eV": {"HSE06": 0.09, "DD-r²SCAN": 0.0, "HISS": 0.03, "r²SCAN": 0.14}, "emitted_light_eV": {"DD-r²SCAN": 0.06}, "absorbed_light_that_frees_the_carrier_eV": {"HSE06": 1.32, "DD-r²SCAN": 2.14, "HISS": 2.1, "r²SCAN": 0.33}, "direct_multiphonon_cross_section_at_300_K_cm²": {"HSE06": 5.4e-16, "DD-r²SCAN": 5.6e-15, "HISS": 2e-15, "r²SCAN": 2.7e-18}, "its_range_among_the_hybrids_in_decades": 1.0, "in_HSE06": {"coupling_eV_per_u½Å": 0.012, "coupling_taken_at": "Ga_Zn–Zn_Ga(+1)", "Sommerfeld_factor_at_300_K": 1.0, "coefficient_at_300_K_cm³_per_s": 4.4e-09, "cross_section_cm²": {"150 K": 4.4e-16, "450 K": 6.2e-16}, "its_activation_energy_near_300_K_eV": 0.01}}, "agreement_between_methods": {"the_level_lies": {"in the gap's lower half": "HSE06, DD-r²SCAN and HISS", "outside the gap": "r²SCAN"}, "the_lower_barrier_on_the_curves_is": {"the hole's": "HSE06, DD-r²SCAN, HISS and r²SCAN"}, "the_electron's_capture_is": {"inverted": "HSE06, DD-r²SCAN, HISS and r²SCAN"}, "the_hole's_capture_is": {"not inverted": "HSE06, HISS and r²SCAN", "inverted": "DD-r²SCAN"}, "range_of_λ_among_the_hybrids_as_percent_of_its_mean": 33}, "atoms_in_HSE06": {"orbital_that_takes_the_carrier": "By Löwdin's projections at x = 0.5 and one k-point, which can make like atoms differ, it has 52% on O9 (mostly p) and 12% on O6 (mostly p), and 4% on the half of the atoms that is furthest from the defect.", "bonds_and_near_distances_that_change_most_Å_from_+1_to_0": ["O9–Zn1 2.499 → 2.264", "O9–Zn3 2.077 → 1.964", "O9–Zn2 2.043 → 1.940", "O5–Zn1 1.934 → 2.016", "Ga2–O9 1.943 → 1.862", "Zn4–O6 2.007 → 1.944"], "columns": "atom | place at x = 0, in Å from the defect's middle | move to x = 1, in Å | moments at x = 0 and 1, in μB | Bader charges likewise", "nearest_atoms": ["Zn1 | -1.66 0.01 -0.03 | -0.04 -0.02 0.14 | 0.02 0.00 | 1.34 1.36", "Ga1 | 1.66 -0.01 0.03 | 0.00 -0.01 0.00 | 0.00 0.00 | 1.99 1.99", "O1 | 3.27 -0.88 0.33 | 0.01 0.00 0.00 | 0.00 0.00 | -1.35 -1.35", "O2 | 1.69 1.83 0.33 | 0.00 0.00 -0.01 | 0.00 0.00 | -1.35 -1.35", "O3 | 0.09 -0.98 0.39 | 0.03 -0.03 -0.05 | 0.01 0.00 | -1.33 -1.34", "O4 | 1.60 -0.03 -1.87 | 0.02 0.01 0.00 | 0.00 0.00 | -1.33 -1.33", "O5 | -1.66 -0.02 -1.96 | 0.00 0.00 0.06 | 0.01 0.00 | -1.31 -1.31", "O6 | -3.26 -0.94 0.57 | -0.10 -0.05 -0.08 | 0.10 0.00 | -1.27 -1.32", "O7 | -1.72 1.92 0.45 | -0.01 0.04 -0.05 | 0.01 0.00 | -1.31 -1.33", "O8 | 1.75 0.05 2.35 | -0.01 0.00 0.00 | 0.00 0.00 | -1.34 -1.34", "O9 | -1.73 -0.07 2.47 | 0.03 0.02 -0.09 | 0.71 0.00 | -0.87 -1.34", "Zn2 | 0.08 -1.00 2.67 | -0.09 0.04 0.00 | 0.01 0.00 | 1.36 1.35", "Zn3 | -1.66 2.00 2.62 | 0.00 -0.10 -0.01 | 0.01 0.00 | 1.37 1.36", "Ga2 | -3.42 -1.03 2.58 | 0.10 0.06 -0.06 | 0.00 0.00 | 2.00 2.00", "Zn4 | -4.97 -0.03 0.04 | -0.02 0.00 -0.01 | 0.01 0.00 | 1.36 1.35", "O10 | -1.62 1.90 4.61 | 0.00 0.03 0.02 | 0.02 0.00 | -1.30 -1.30"]}, "curves_in_HSE06": {"columns": "x | Q in u½Å | the cell's energy in eV above its own minimum, of Ga_Zn–Zn_Ga(+1) | of Ga_Zn–Zn_Ga(0). Brackets mark a point that the curve leaves out, as one charge's electrons are changing their state there or before it, and a dash one that wasn't obtained.", "points": ["-2.12 | -5.66 | 2.597 | 6.358", "-1.56 | -4.17 | 1.400 | 4.521", "-1.04 | -2.77 | 0.609 | 2.984", "-0.55 | -1.47 | 0.165 | 1.788", "0.00 | 0.00 | 0.000 | 0.775", "0.25 | 0.67 | 0.030 | 0.444", "0.50 | 1.33 | 0.109 | 0.201", "0.75 | 2.00 | 0.211 | 0.051", "1.00 | 2.67 | (0.311) | 0.000", "1.41 | 3.78 | (0.540) | 0.149", "1.83 | 4.87 | – | 0.614", "2.23 | 5.96 | – | 1.416", "2.64 | 7.05 | – | 2.621"]}, "host_crystal": {"primitive_cell_Å": ["6.6346 0.0248 0.0275", "-1.6479 2.8543 0.0000", "1.6985 0.9806 8.6074"], "supercell_matrix": [[-2, -3, 1], [0, 3, -1], [-1, -3, -1]], "nearest_image_Å": 13.2, "means_over_directions_in_r²SCAN": {"optical_permittivity": 4.05, "static_permittivity": 11.9, "mean_longitudinal_optical_phonon_meV": 70}, "masses_of_one_band_and_valley_in_HSE06": {"electron": {"density_of_states": 0.25, "harmonic_mean": 0.25}, "hole": {"density_of_states": 2.1, "harmonic_mean": 1.7}}}, "notes_on_the_results": {"notes_with_values_in_HSE06_unless_they_name_another_method": ["This Ga_Zn–Zn_Ga(0) lies 0.06 eV above the lowest that was found at that charge, and so is metastable. The level between the two charges' lowest states is at 0.22 eV from the valence band's edge.", "In DD-r²SCAN and HISS the carrier changes its orbital on the defect between the minima. The curves keep to one orbital, so barriers beyond that change are less sure.", "In r²SCAN the level lies outside the gap, so one of the two charges would give up its carrier to a band."]}, "run_times": ["HSE06 relaxation and search for lower electronic states in our DFT code, 4 runs (168 atoms): 20 to 47 s each on one H100.", "HSE06 in our DFT code: both charges' relaxations, the points of both curves, and the searches for lower electronic states (168 atoms): 200 s on one H100.", "HSE06 relaxation of the perfect supercell, and band edges in the primitive cell, in our DFT code (168 atoms): 20 s on one H200.", "HSE06 electron–phonon couplings with the band edges in our DFT code (168 atoms): 176 s on one H100.", "DD-r²SCAN in our DFT code: both charges' relaxations, the points of both curves, and the searches for lower electronic states (168 atoms): 280 s on one H100.", "DD-r²SCAN relaxation of the perfect supercell, and band edges in the primitive cell, in our DFT code (168 atoms): 27 s on one H200.", "HISS in our DFT code: both charges' relaxations, the points of both curves, and the searches for lower electronic states (168 atoms): 272 s on one H100.", "HISS relaxation of the perfect supercell, and band edges in the primitive cell, in our DFT code (168 atoms): 41 s on one H200.", "r²SCAN in our DFT code: both charges' relaxations, the points of both curves, and the searches for lower electronic states (168 atoms): 1,004 s on 32 vCPUs (AMD EPYC 9755).", "r²SCAN relaxation of the perfect supercell, and band edges in the primitive cell, in our DFT code (168 atoms): 18 s on 32 vCPUs (AMD EPYC)."]}